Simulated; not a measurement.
{"formula": "Ag2Au9Sb", "space_group": "P4/mmm", "property": "optical response and colour of a metal", "method": {"name": "r²SCAN", "program": "dft", "known_error": "In our tests on 21 metals, its reflectance near 633 nm missed the measured one by 4 percentage points in the median, but by 19 to 28 in copper, TiN and AuAl₂, and in an earlier test by 38 in VN."}, "notes": ["The spectrum is that of independent particles, without local fields or spin–orbit coupling. The free electrons' damping isn't calculated, but taken as 0.1 eV. The transitions between bands are smeared by 0.1 eV, and their lifetimes, which would smooth peaks and dips, are left out.", "A reflectance is a flat surface's at normal incidence, and the colour is that of its mirror reflection in daylight. They and ε are means over polarisations. The film is free-standing and has that mean ε, and the sunlight is AM1.5G. The sphere is far smaller than the wavelength, and a value for a range is a mean over photon energy.", "r²SCAN puts the filled d bands of Au too high, so any transitions from them begin too low, in a true metal by some tenths of an eV.", "The lowest plasmon is taken as the first energy at which ε₁ rises through zero with an ε₂ under 2, or under 5 if that zero is sharp."], "values": {"unscreened_plasma_energy_of_free_electrons_eV": 5.81, "least_unscreened_plasma_energy_over_polarisations_eV": 5.59, "polarisation_of_plasmon_and_onset": "none, as they are those of the mean ε", "lowest_plasmon_eV": null, "interband_onset_eV": null, "reflectance_percent": {"450 nm": 55, "550 nm": 65, "633 nm": 75, "650 nm": 77}, "permittivity_at_633_nm": {"ε1": -14, "ε2": 10}, "interband_ε2": {"0.5 eV": 166, "0.75 eV": 72, "1 eV": 40, "1.25 eV": 23, "1.5 eV": 17, "2 eV": 9.6, "3 eV": 9.0, "5 eV": 5.0}, "plasmonic_quality_−ε1/ε2_at_633_nm": 1.4, "colour_CIELAB": {"L*": 85, "a*": 3, "b*": 9, "C*": 10}, "sunlight_absorbed_by_an_opaque_piece_percent": 25, "daylight_through_a_10_nm_film_percent": 35, "width_of_hyperbolic_range_eV": 0.0, "absorption_of_a_small_sphere_in_water_um2_per_um3": {"400 to 700 nm": 23, "700 to 1350 nm": 2.6}, "mean_interband_ε2_from_800_to_2500_nm": 53}, "structure": {"cell": {"a": 4.157, "c": 12.581}, "sites": [["Ag", "2g", 0, 0, 0.339], ["Au", "1c", 0.5, 0.5, 0], ["Au", "2e", 0, 0.5, 0.5], ["Au", "2h", 0.5, 0.5, 0.3396], ["Au", "4i", 0, 0.5, 0.1775], ["Sb", "1a", 0, 0, 0]], "relaxed_in": "r²SCAN", "starting_structure": "a calculated one from the Alexandria database"}, "ground_state": {"method": "r²SCAN", "program": "dft", "energy_above_hull_meV_per_atom": 52, "magnetic_order": "none"}, "notes_on_the_results": {"notes": ["The free electrons' plasma energy is 5.81 eV (5.9 across c and 5.6 along c). The mean ε₁ first rises through zero at 6.25 eV, but with an ε₂ of 4.3 that is too damped to count as a plasmon. With such a loss a zero counts only if its width is under a fifth of its energy, and this one's width is more than that energy. The mean ε has no plasmon up to 23 eV.", "The mean ε₂ of the transitions between bands is already over 1 at 0.3 eV, the lowest energy that is looked at, so no onset is given.", "At 633 nm, depending on the polarisation, it reflects 78% across c and 69% along c, a contrast of 10 points by the unrounded values.", "The absorption of a small sphere of it in water has no strong, clear peak between 0.5 and 5 eV, but rises to 85 μm² per μm³ by 5 eV. The sphere's plasmon needs ε₁ near −3.5 and a small ε₂.", "From 5.95 eV to 6.35 eV, ε₁ is negative for one polarisation and positive for another, and that is the widest of several such stretches. But to count as hyperbolic it has to be larger in size than ε₂ in both, and no such range is 0.05 eV wide. Within that stretch it comes nearest at 6.07 eV, where ε is −0.11 + 4.4i across c and 0.10 + 4.2i along c."]}, "run_times": {"this_property": ["r²SCAN single point with independent-particle optics (12 atoms, 288 k-points, 180 bands, k·p interpolation between the k-points): 1.7 min on 4 vCPUs (Intel Xeon)."]}}